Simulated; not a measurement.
{"formula": "Cu0.75Ag0.25AlS2", "space_group": "I-42d", "property": "random alloy", "of": {"alloy": "Cu1-xAgxAlS2", "x": 0.25}, "method": {"name": "r²SCAN on a special quasirandom cell of 128 atoms, at 0 K and without the entropy of mixing; the gap is HSE06's without spin–orbit coupling, self-consistent on one k-point, plus what a dense mesh adds in the end members, and with degenerate band edges averaged", "program": "The DFT code, and icet 4.0 for the arrangement", "known_error": "In our tests on 14 alloys of tetrahedral semiconductors, the gap (with spin–orbit coupling, where that was calculated) was on average 0.2 eV narrower than the measured one (mostly at low temperature); outside the nitrides the bowing was on average 0.1 eV off, and usually too small; and six alloys' interaction parameters lay on average 0.03 eV from those fitted to phase diagrams, usually above."}, "notes": ["The distances are means over each shared site's 4 nearest atoms.", "The formation energy is relative to fcc Cu, fcc Ag, fcc Al and orthorhombic S₈.", "Our list of phases has no other structure of this formula, so none was compared."], "structure": {"cell": {"a": 5.385, "c": 10.504}, "sites": [[{"Cu": 0.75, "Ag": 0.25}, "4a", 0, 0, 0], ["Al", "4b", 0, 0, 0.5], ["S", "8d", 0.2665, 0.25, 0.125]], "relaxed_in": "r²SCAN", "starting_structure": "one between the relaxed CuAlS2 and AgAlS2, both begun in the structure of CuAlS2, which is a measured one from the Crystallography Open Database"}, "values": {"band_gap_eV": 3.06, "band_gap_with_spin_orbit_eV": 3.05, "gap_type": "direct", "valence_top_at": "Γ", "conduction_bottom_at": "Γ", "bowing_at_this_x_eV": 0.56, "end_members_gaps_in_this_structure_eV": {"CuAlS2": 3.16, "AgAlS2": 3.16}, "mixing_energy_meV_per_atom": 10.6, "interaction_parameter_eV_per_shared_site": 0.226, "formation_energy_eV_per_atom": -0.946, "density_g_per_cm3": 3.61, "volume_Å3_per_atom": 19.04, "volume_above_vegards_law_percent": -0.1, "mean_nearest_neighbour_distances_Å": {"Cu–S": 2.32, "Ag–S": 2.51}}, "ground_state": {"method": "r²SCAN", "program": "dft", "energy_above_hull_meV_per_atom": 11}, "notes_on_the_results": {"notes": ["The structure is the supercell's average, in CuAlS2's symmetry, and the atoms lie up to 0.23 Å from its sites. A learned potential took the relaxation's first steps, and DFT finished it."]}, "run_times": {"this_property": ["r²SCAN single point, 7 runs (8 atoms): from 7 s (75 k-points, spin-polarised) to 10 s (245 k-points) on 4 vCPUs (AMD EPYC), summing to 57 s.", "r²SCAN relaxation, 3 runs (8 atoms): from 7 s (36 k-points, 5 steps) to 10 s (75 k-points, 4 steps) on 4 vCPUs (AMD EPYC), summing to 26 s.", "r²SCAN relaxation (128 atoms, 2×2×2 k-mesh, 4 steps): 2.1 min on 16 vCPUs (AMD EPYC).", "r²SCAN single point with band energies, 6 runs (8 atoms): from 6 s (75 k-points, bands at 11 k-points) to 11 s (75 k-points, bands at 61 k-points) on 4 vCPUs (AMD EPYC), summing to 45 s.", "r²SCAN single point with band energies (128 atoms, 1 k-point, bands at 5 k-points): 68 s on 16 vCPUs (AMD EPYC).", "The learned potential PET-MAD, first guess at the structure, which DFT may not use (8 atoms): 14 s on 4 vCPUs (AMD EPYC).", "The learned potential PET-MAD, relaxations of the shaken end members, with the choice of their supercell (128 atoms): 51 s on 4 vCPUs (Intel Xeon).", "HSE06 single point with band energies, 4 runs (8 atoms, bands at 4 k-points): from 13 s (75 k-points) to 21 s (16 k-points) on 16 vCPUs (AMD EPYC), summing to 68 s.", "icet and the learned potential PET-MAD, search for a special quasirandom structure, and its relaxation to start DFT from (128 atoms): 93 s on 4 vCPUs (AMD EPYC).", "r²SCAN+SOC single point with band energies, 2 runs (8 atoms, 16 k-points, bands at 4 k-points): 11 to 13 s each on 4 vCPUs (AMD EPYC).", "HSE06 single point with unfolded bands (128 atoms, 1 k-point, bands at 2 k-points): 20 min on 32 vCPUs (AMD EPYC).", "Together these used 12 vCPU-hours.", "Its runs, timed or not, include those on its pure end members."]}}